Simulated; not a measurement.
{"formula": "MgIr2Si", "space_group": "Cmcm", "property": "orbital make-up of the electronic states", "method": {"name": "r²SCAN, with Löwdin's projections of the states", "program": "our DFT code", "known_error": "In our tests on 61 crystals, our DFT code and VASP agreed within 0.05 eV on a centre and 1 point on a share nine times in ten, but another choice of orbitals often changes a share by 10 to 60% of itself, and typically moves a centre by 0.1 eV, or by 0.3 for an early metal's d and 0.7 for a metal's p."}, "notes": ["Our DFT code projects the states on free atoms' orbitals, made orthogonal by Löwdin's method, and our own script averages over energy, so counts and shares are approximate.", "A shell's centre is the mean energy of the middle 80% of its filled states, over all its element's atoms, and its marks are the means around their 10% and 90% points. Its count includes its share of the bonds, so a formally empty shell has one too.", "Energies are from the Fermi level, and states are counted down to −12 eV, or −17 for Si 3p. A shell may have gaps between its marks, so its centre is a mean and needn't be a level. Weight in a distant band can pull a mark far out, and the centre too.", "Densities of states are of both spins, and are converged to about 5%, except beside narrow peaks and in dips. Those at the Fermi level are averaged over about 0.1 eV, so beside a steep edge they take in its tail.", "The rest of the states lies in shells that aren't named, such as most elements' outer s, or in no orbital, as between the atoms. Most metals' empty p shells aren't projected on, so their neighbours' counts and shares take in part of that weight.", "These states are calculated without spin–orbit coupling, which would split Ir 5d."], "caution": "The crystal's structure or ground state is in some doubt; see the notes after the results.", "structure": {"cell": {"a": 2.953, "b": 10.66, "c": 7.247}, "sites": [["Mg", "4c", 0, 0.0253, 0.25], ["Ir", "8f", 0, 0.364, 0.0299], ["Si", "4c", 0, 0.7594, 0.25]], "relaxed_in": "r²SCAN", "starting_structure": "a calculated one from the Open Quantum Materials Database"}, "values": {"filled_shells": {"Ir 5d": {"electrons_per_atom": 8.3, "centre_eV": -3.3, "lower_mark_eV": -6.0, "upper_mark_eV": -1.1}, "Si 3p": {"electrons_per_atom": 2.9, "centre_eV": -5.24, "lower_mark_eV": -8.0, "upper_mark_eV": -1.6}}, "states_at_the_fermi_level_per_eV_per_atom": 0.62, "mean_states_per_eV_per_atom_in_ranges_from_the_fermi_level": {"−1.5 to 0 eV": 0.51, "−0.3 to 0 eV": 0.64, "0 to 0.3 eV": 0.46, "0 to 1.5 eV": 0.32}, "shares_at_the_fermi_level_percent": {"Ir 5d": 78, "Si 3p": 9, "the rest": 13}, "states_at_the_fermi_level_per_eV_per_atom_of_its_element": {"Ir 5d": 0.97, "Si 3p": 0.22}}, "ground_state": {"method": "r²SCAN", "program": "our DFT code", "energy_above_hull_meV_per_atom": 61, "magnetic_order": "none"}, "notes_on_the_results": {"notes": ["Within 1.5 eV of the Fermi level the density of states, per eV and atom and averaged over about 0.1 eV, is highest (0.78) at the lower end of that range. Within 1.5 eV of the Fermi level it is lowest (0.21) at +1.10 eV.", "The remaining notes are on the crystal's structure and ground state.", "Another structure of this formula, one from Alexandria in space group P4/mmm, lies 37 meV per atom below the crystal."]}, "run_times": {"this_property": ["Our DFT code, r²SCAN single point with density of states (8 atoms, 720 k-points, 4,761-point k-mesh for the density of states): 35 s on 16 vCPUs (Intel Xeon)."]}}